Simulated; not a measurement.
{"step": "cyclo[C(CH3)(SiCl2)CHCHCHCH]* → (MeCp)* + SiCl2*", "abbreviations": {"MeCp": "methylcyclopentadienyl, C6H7"}, "face": "PtSi(011)", "about": "Part of a network of reactions for the thermal atomic layer deposition of PtSi on itself. The slab was cut from the crystal at rev-vdW-DF2's lattice (a = 5.657, b = 3.626, c = 5.967 Å), and is 8.2 Å thick, with its lowest 50% of atoms held and Si outermost. In rev-vdW-DF2 it had the lowest surface energy of 37 endings of 9 low-index faces that aren't polar, each in its smallest cell, at chemical potentials midway between those of the film's equilibria with its two neighbouring solids. In rev-vdW-DF2's tests of this slab with Cl, CO and an adatom, a finer k-mesh than the energies' moved an energy of adsorption by up to 0.02 eV (1.4%), and more held layers by 0.11 eV (9.7%), where the percentages are of those energies' mean size.", "method": "Plane-wave PAW DFT in our DFT code. rev-vdW-DF2 made the structures and vibrations, from starts that learned potentials proposed, and r²SCAN+rVV10, optB88-vdW and RPBE are single points on those structures. optB88-vdW is close kin to rev-vdW-DF2, so their agreement shows little, and RPBE has no dispersion, so it binds large fragments too weakly. A star marks what is adsorbed. Each fragment is alone in its cell on a clean face, where a film that grows is crowded and rough. Energies are electronic, with no zero-point energy unless they say so. The slab is Pt48Si48, with its lowest 48 atoms held, in a cell of 1.58 nm² by 25 Å, with a dipole correction. Its k-mesh is 2×2 shifted for structures and 2×2 shifted for energies, which are extrapolated from a Gaussian smearing of 0.2 eV. Each energy had a search for lower electronic states. rev-vdW-DF2's also tested for a magnet, and the other methods have spin only where it found one. Wavenumbers are with the slab held still, so by the reduced mass the stretch of a bond to one of its atoms is too low, by up to about half where that atom is much the lighter. Reactants and products are each at their lowest found, and apart, from runs that aren't among those timed here. Atoms count as bonded within 1.22 times the sum of their covalent radii plus 0.1 Å, and hollows of different stacking aren't told apart.", "search": "The learned potential PET-MAD began 18 scans and 40 guesses with the bonds half made, and refined the lowest, which it also tried at 24 other places. Another learned potential climbed from 32 copies of the lowest tops. DFT tried 3 of the lowest paths, and a lower one may exist. Moves between sites and conformers are taken to be faster than the step. One calculator jumped between all these structures, which is the likely cause of any warning on its trajectory's energy.", "known_errors": ["Against 15 barriers of small molecules on Ru, Rh, Ir and NiAl, derived from measurements (three are those of functionals that match molecular beams, one of them RPBE), the mean absolute error was 0.41 eV (46% of the mean size) in rev-vdW-DF2, 0.50 (55%) in r²SCAN+rVV10, 0.35 (39%) in optB88-vdW and 0.16 (18%) in RPBE. On average rev-vdW-DF2 put the 7 from the gas 0.56 eV (77%) too low, the 5 splittings on the surface 0.29 eV (31%) too low and the 3 recombinations 0.28 eV (22%) too high. In rev-vdW-DF2, 29 differences between them of over 0.2 eV (0.87 on average) were 58% off, and 86% had the right sign. So rev-vdW-DF2 missed our pass mark (0.2 eV and 25%, with differences under 50% off and 85% right in sign). RPBE met it. Trends between faces are barely tested. No measured case had a halogen, a precursor or a large ligand, or was on Mo or a silicide.", "A random 162 steps were searched again on PET-MAD alone, about three times as hard and from another seed. In rev-vdW-DF2 its top was over 0.1 eV lower (about 14% of a typical barrier) in 24, and that much higher in 11. Only 10 of the lower ones were converged saddles that lead to the products, and those were at most 0.5 eV lower.", "As a test of the program alone, VASP made r²SCAN+rVV10 single points on the same structures for 1099 steps of smaller fragments without spin. Its barriers differed from our DFT code's by a mean 0.004 eV (0.6% of their mean size), and by at most 0.03."], "outcome": "The top is a saddle that was converged on DFT's forces, with a negative curvature along its mode. DFT relaxations from its two sides gave the structures before and after it. Those could stop at 0.05 eV/Å, so either may be a shelf and no true minimum.", "top_above_the_reactants_eV": {"rev-vdW-DF2": 1.48, "r²SCAN+rVV10": 1.69, "optB88-vdW": 1.44, "RPBE": 1.29, "range": "0.40 eV, 27% of their mean size (0.25 eV without RPBE)"}, "reaction_energy_eV": {"rev-vdW-DF2": 0.43, "r²SCAN+rVV10": 0.5, "optB88-vdW": 0.5, "RPBE": 0.08, "range": "0.42 eV, 111% of their mean size (0.07 eV without RPBE)", "signs": "agree"}, "rates": {"about": "By transition-state theory, at kT/h over the highest in free energy of the top and the two sides, with no tunnelling, diffusion or count of equivalent paths. Where two fragments meet, a constant is per site, and is to be multiplied by both coverages. The adsorbate's atoms vibrate harmonically on a rigid slab, with imaginary modes and those under 50 cm⁻¹ raised to that, which understates the entropy of what is loosely bound.", "°C": [200, 300, 400], "forward": {"rev-vdW-DF2_zero_point_change_to_the_top_eV": -0.05, "rev-vdW-DF2_prefactor_over_the_top_at_300_°C_per_s": "1.0e+14", "log10_rate_constant_per_s": {"rev-vdW-DF2": [-1.4, 1.4, 3.3], "r²SCAN+rVV10": [-3.6, -0.4, 1.8], "optB88-vdW": [-0.9, 1.8, 3.7], "RPBE": [0.7, 3.1, 4.8], "range": [4.3, 3.5, 3.0], "range_without_RPBE": [2.7, 2.2, 1.9]}}, "backward": {"rev-vdW-DF2_zero_point_change_to_the_top_eV": 0.01, "rev-vdW-DF2_prefactor_over_the_top_at_300_°C_per_s": "7.0e+12", "log10_rate_constant_per_s": {"rev-vdW-DF2": [1.5, 3.5, 4.9], "r²SCAN+rVV10": [0.1, 2.3, 3.9], "optB88-vdW": [2.7, 4.5, 5.8], "RPBE": [-0.2, 2.1, 3.7], "range": [2.9, 2.4, 2.1], "range_without_RPBE": [2.6, 2.2, 1.9]}}}, "in_rev-vdW-DF2": {"apart": {"cyclo[C(CH3)(SiCl2)CHCHCHCH]*": "Si to 1 Pt; C to 1 Si (×2)", "(MeCp)*": "C to 1 Si (×2); C to 1 Pt", "SiCl2*": "Si to 2 Pt and 1 Si"}, "along_the_path": {"before": {"eV_against_the_top_on_the_structures_mesh": -0.14, "parting_C5–Si6_Å": 2.06, "bonded": "Si to 1 Pt; C to 1 Si"}, "top": {"eV_against_the_top_on_the_structures_mesh": 0.0, "parting_C5–Si6_Å": 2.63, "bonded": "Si to 1 Pt and 1 Si; C to 1 Si"}, "after": {"eV_against_the_top_on_the_structures_mesh": -0.42, "parting_C5–Si6_Å": 3.81, "bonded": "Si to 1 Pt and 1 Si; C to 1 Si"}}, "at_the_top": {"bonds_to_the_slab_Å": {"Si6–Pt(s)": [2.41], "Si6–Si(s)": [2.92], "C9–Si(s)": [1.94]}, "own_bonds_Å": {"C1–C5": 1.5, "Si6–Cl7": 2.11, "Si6–Cl8": 2.1, "C5–C9": 1.51, "C9–C11": 1.49, "C11–C13": 1.36, "C5–C15": 1.39, "C13–C15": 1.43}, "bader_charge_e": -0.27, "bader_charges_e": {"C1": 0.01, "C5": -0.11, "Si6": 1.65, "Cl7": -0.73, "Cl8": -0.73, "C9": -0.6, "C11": -0.04, "C13": -0.01, "C15": -0.05}, "work_function_eV": {"clean": 5.07, "with_it": 4.56}, "d_band_centre_of_the_bonded_atoms_when_clean_eV": -3.52, "largest_move_of_a_slab_atom_Å": 0.24, "wavenumbers_cm-1": "108i 45 62 65 105 116 124 127 146 159 172 176 236 257 286 367 458 477 536 605 641 740 802 863 897 923 945 965 994 1004 1040 1097 1131 1204 1245 1358 1362 1412 1420 1451 1519 2888 2913 2958 3032 3115 3121 3139", "structure_Å": "C1 0.00 0.00 2.45; H2 -0.66 0.61 3.08; H3 -0.06 -1.04 2.80; H4 -0.39 0.00 1.42; C5 1.42 0.46 2.51; Si6 1.04 2.89 1.57; Cl7 -0.41 3.41 3.01; Cl8 2.74 3.93 2.23; C9 2.55 -0.30 1.84; H10 2.37 -1.38 1.98; C11 3.77 0.14 2.57; H12 4.77 -0.21 2.33; C13 3.43 1.04 3.54; H14 4.12 1.54 4.21; C15 2.01 1.20 3.54; H16 1.45 1.77 4.28; Pt(s) 0.33 2.87 -0.73; Si(s) 0.49 5.31 0.04; Si(s) 2.79 -0.32 -0.09"}}, "run_times": ["a search for a fragment's poses with the learned potential PET-MAD (112 atoms): 701 s on 16 vCPUs (AMD EPYC).", "a search for a step's saddles with the learned potential PET-MAD (112 atoms): 2,116 s on 16 vCPUs (AMD EPYC).", "rev-vdW-DF2 search for a saddle and its ends in our DFT code, with the learned potential PET-MAD choosing the steps, 2 runs (112 atoms): 783 to 4,079 s each on 16 vCPUs (AMD EPYC, Intel Xeon).", "rev-vdW-DF2 relaxation of a slab in our DFT code (96 atoms): 43 s on 16 vCPUs (AMD EPYC).", "rev-vdW-DF2 single point on a slab in our DFT code, with a search for lower electronic states, 3 runs (96 to 112 atoms): 25 to 408 s each on 16 vCPUs (AMD EPYC, Intel Xeon).", "r²SCAN+rVV10 single point on a slab in our DFT code, with a search for lower electronic states, 2 runs (96 to 112 atoms): 137 to 242 s each on 16 vCPUs (AMD EPYC, Intel Xeon).", "optB88-vdW single point on a slab in our DFT code, with a search for lower electronic states, 2 runs (96 to 112 atoms): 42 to 57 s each on 16 vCPUs (AMD EPYC).", "RPBE single point on a slab in our DFT code, with a search for lower electronic states, 2 runs (96 to 112 atoms): 25 to 39 s each on 16 vCPUs (AMD EPYC).", "searches for saddles and their ends with a learned potential, and not DFT (112 atoms): 19 s on one shared H100.", "rev-vdW-DF2 force constants of an adsorbate by finite differences in our DFT code, 3 runs (112 atoms): 720 to 865 s each on 16 vCPUs (AMD EPYC)."]}